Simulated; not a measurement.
{"formula": "CaPt4Si12", "space_group": "Im-3", "property": "optical response and colour of a metal", "method": {"name": "r²SCAN", "program": "dft", "known_error": "In our tests on 21 metals, its reflectance near 633 nm missed the measured one by 4 percentage points in the median, but by 19 to 28 in copper, TiN and AuAl₂, and in an earlier test by 38 in VN."}, "notes": ["The spectrum is that of independent particles, without local fields or spin–orbit coupling. The free electrons' damping isn't calculated, but taken as 0.1 eV. The transitions between bands are smeared by 0.1 eV, and their lifetimes, which would smooth peaks and dips, are left out.", "A reflectance is a flat surface's at normal incidence, and the colour is that of its mirror reflection in daylight. They and ε are means over polarisations. The film is free-standing and has that mean ε, and the sunlight is AM1.5G. The sphere is far smaller than the wavelength, and a value for a range is a mean over photon energy. The dip is the lowest clear local minimum from 390 to 750 nm, and its place is only rough.", "The lowest plasmon is taken as the first energy at which ε₁ rises through zero with an ε₂ under 2, or under 5 if that zero is sharp. The strongest peak of energy loss can lie far higher. Over 8 eV ε₁ often grazes zero, so the plasmon can be many eV wide, and another zero could have counted. Its energy hasn't been tested against measurement."], "values": {"unscreened_plasma_energy_of_free_electrons_eV": 4.02, "lowest_plasmon_eV": 18.38, "interband_onset_eV": null, "reflectance_percent": {"450 nm": 43, "550 nm": 42, "633 nm": 51, "650 nm": 54}, "permittivity_at_633_nm": {"ε1": -3.6, "ε2": 9.9}, "dip_in_reflectance": {"wavelength_nm": 570, "reflectance_percent": 40}, "interband_ε2": {"0.5 eV": 139, "0.75 eV": 64, "1 eV": 49, "1.25 eV": 28, "1.5 eV": 15, "2 eV": 9.4, "3 eV": 13, "5 eV": 8.6}, "plasmonic_quality_−ε1/ε2_at_633_nm": 0.36, "colour_CIELAB": {"L*": 72, "a*": 2, "b*": 0, "C*": 2}, "sunlight_absorbed_by_an_opaque_piece_percent": 37, "daylight_through_a_10_nm_film_percent": 36, "absorption_of_a_small_sphere_in_water_um2_per_um3": {"400 to 700 nm": 18, "700 to 1350 nm": 4.9}, "mean_interband_ε2_from_800_to_2500_nm": 52}, "structure": {"cell": {"a": 8.366}, "sites": [["Ca", "2a", 0, 0, 0], ["Pt", "8c", 0.25, 0.25, 0.25], ["Si", "24g", 0, 0.1474, 0.3571]], "relaxed_in": "r²SCAN", "starting_structure": "a calculated one from the Alexandria database"}, "ground_state": {"method": "r²SCAN", "program": "dft", "energy_above_hull_meV_per_atom": 95, "magnetic_order": "none"}, "notes_on_the_results": {"notes": ["The mean ε₁ first rises through zero at 2.09 eV, but with an ε₂ of 9.6 that is too damped to count as a plasmon. The lowest zero that is sharp, or has little loss, is the plasmon at 18.38 eV.", "Up to 8 eV, the mean ε₂ of the transitions between bands has a local peak of 16 at 3.8 eV. It is already over 1 at 0.3 eV, the lowest energy that is looked at, so no onset is given. A clear window, in which it stays under 1 just above the plasmon, is looked for only where the plasmon lies under 5 eV.", "Between 0.5 and 5 eV, a small sphere of it in water absorbs with its most prominent peak at 2.01 eV, where its cross-section for each volume is 22 μm² per μm³ and ε is −2.2 + 9.6i. By 5 eV that cross-section has risen further, to 63. The sphere's plasmon needs ε₁ near −3.5 and a small ε₂."]}, "run_times": {"this_property": ["r²SCAN single point with independent-particle optics (17 atoms, 6×6×6 k-mesh, 180 bands, k·p interpolation between the k-points): 63 s on 4 vCPUs (AMD EPYC)."]}}